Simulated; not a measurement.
{"formula": "GdAl", "space_group": "Pbcm", "property": "plasma frequency and Fermi velocity", "method": {"name": "r²SCAN", "program": "The DFT code and BoltzTraP2 26.3.1", "known_error": "In our tests on 28 metals, its plasma frequencies missed the measured ones by 13% in the median and were mostly too high, most of all in the magnets Fe and FeSn, at 1.7 and 2.6 times the measured."}, "notes": ["BoltzTraP2 interpolated the bands from 252 irreducible k-points. The sums over the Fermi surface are at 300 K, without spin–orbit coupling. The plasma frequency is Drude's, unscreened. All electrons are taken to have one mean free path λ, which isn't calculated. Correlations that make electrons heavier are left out.", "These are the figures of the magnetic order that is given, and can change much with that order.", "The remaining notes are on the crystal's structure and ground state.", "r²SCAN can choose the wrong magnetic order in a metal."], "caution": "The crystal's structure or ground state is in some doubt; see the notes after the results.", "values": {"plasma_frequency_eV": 2.06, "rms_fermi_velocity_1e5_m_per_s": 2.58, "resistivity_times_mean_free_path_1e-16_ohm_m2": 33.0, "lowest_plasma_frequency_eV": 1.5, "highest_plasma_frequency_eV": 2.8, "resistivity_times_mean_free_path_along_best_axis_1e-16_ohm_m2": 19.2, "resistivity_times_mean_free_path_along_worst_axis_1e-16_ohm_m2": 52.1, "spin_polarisation_of_current_percent": -12}, "structure": {"cell": {"a": 5.93, "b": 11.573, "c": 5.637}, "sites": [["Gd", "4d", 0.1087, 0.1672, 0.25], ["Gd", "4d", 0.3442, 0.4811, 0.25], ["Al", "4c", 0.5873, 0.25, 0], ["Al", "4d", 0.1557, 0.9002, 0.25]], "relaxed_in": "r²SCAN", "starting_structure": "a calculated one from the Open Quantum Materials Database"}, "ground_state": {"method": "r²SCAN", "program": "dft", "energy_above_hull_meV_per_atom": 26, "magnetic_order": "ferromagnetic", "kind_of_order_is_decided_in_this_method": false}, "notes_on_the_results": {"notes": ["The plasma frequency is 2.80 eV along c, 1.63 along b and 1.50 along a, with a root mean square of 2.06.", "The resistivity times λ is 19.2 × 10⁻¹⁶ Ω m² along c, 51.2 along b and 52.1 along a, with a harmonic mean of 33.0.", "The mean plasma frequency is 1.37 eV for the majority spin and 1.54 eV for the minority spin, which add in squares. In these sums the two spins have 0.39 and 0.20 states per eV and atom, with root-mean-square velocities of 2.10 and 3.33 × 10⁵ m/s. With one relaxation time, the current's spin polarisation is 12%, in favour of the minority spin.", "The remaining notes are on the crystal's structure and ground state.", "The magnetic order is undecided, since the lowest states are too close to rank with confidence."]}, "run_times": {"this_property": ["r²SCAN single point with band energies, 8 runs (16 atoms, 216 k-points, spin-polarised): from 40 s (bands at 48 k-points) to 93 s (bands at 160 k-points) on 16 vCPUs (AMD EPYC), summing to 8.8 min.", "BoltzTraP2, band interpolation and Boltzmann transport, 3 runs (16 atoms): from 4 s (18 bands, 48 irreducible k-points) to 4 s (20 bands, 252 irreducible k-points) on 4 vCPUs (Intel Xeon), summing to 12 s.", "Together these used 2.4 vCPU-hours."]}}